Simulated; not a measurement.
{"formula": "Y4HfN5", "space_group": "I4", "property": "surface energy and work function", "of": {"face": "(1 1 0)", "termination": "Y, with N at 0.12 Å beneath it as cut"}, "method": {"name": "r²SCAN on a slab", "program": "dft", "known_error": "In our r²SCAN tests, work functions were 0.2 eV too low on average and up to 0.7 (37 faces of 16 crystals), and five elements' mean surface energies within 21% of measurement; compounds' are untested."}, "notes": ["The surface stress is rough: in our test on one face of a metal, it went from 0.8 to 1.9 N/m with the mesh and the thickness.", "The cut breaks 30.9 Y–Y (3.39 to 3.41 Å), 23.2 Y–N (2.40 to 2.54 Å) and 7.7 Y–Hf (3.40 Å) bonds per nm², for the two new faces together.", "The slab is bare and stoichiometric. A learned potential (PET-OMat) chose its cut and starting positions, from which r²SCAN relaxed it. A reconstruction may have been missed, and no other thickness was tried.", "The values leave out spin–orbit coupling."], "caution": "Some of these results are doubtful; see the notes after them.", "structure": {"cell": {"a": 7.597, "c": 4.814}, "sites": [["Y", "8c", 0.1005, 0.2993, 0], ["Hf", "2a", 0, 0, 0.5067], ["N", "2a", 0, 0, -0.0091], ["N", "8c", 0.0942, 0.2839, 0.5002]], "relaxed_in": "r²SCAN", "starting_structure": "a calculated one from the Alexandria database", "slab": {"atoms": 30, "thickness_A": 16.1, "surface_cell": {"a": 4.81, "b": 5.89, "gamma": 65.9}}}, "values": {"surface_energy_J_per_m2": 1.86, "work_function_eV": 1.85, "tensile_surface_stress_averaged_over_directions_N_per_m": 1.7, "outer_atoms_move_out_from_slab_middle_A": {"Y": -0.11}}, "ground_state": {"method": "r²SCAN", "program": "dft", "energy_above_hull_meV_per_atom": 12, "magnetic_order": "none"}, "notes_on_the_results": {"notes": ["Those differ slightly, which adds to the error of any difference between the runs, and can by itself fail a check."]}, "run_times": {"this_property": ["The learned potential PET-OMat, first guess at the structure, which DFT may not use (10 atoms): 8 s on 4 vCPUs (AMD EPYC).", "The learned potential PET-OMat, screening and relaxations of candidate slabs, 3 runs (at most 112 atoms): from 41 s (1 face) to 2.7 min (14 faces) on 16 vCPUs (AMD EPYC), summing to 4.2 min.", "r²SCAN relaxation in a fixed cell, 4 runs (cell with vacuum, 6 steps): from 47 s (50 atoms, 25 k-points) to 2.5 min (60 atoms, 28 k-points) on 16 vCPUs (AMD EPYC), summing to 5.7 min.", "r²SCAN single point, 5 runs: from 50 s (50 atoms, 64 k-points, cell with vacuum) to 2.4 min (60 atoms, 50 k-points, cell with vacuum) on 16 vCPUs (AMD EPYC), summing to 7.1 min.", "r²SCAN single point, 2 runs (10 atoms): 2.3 min (1,872 k-points) and 4.3 min (1,728 k-points) on 4 vCPUs.", "r²SCAN single point (30 atoms, 144 k-points, cell with vacuum): 63 s on 16 vCPUs (AMD EPYC).", "Together these used 5.3 vCPU-hours.", "These runs were for 4 cuts of its faces together."]}}